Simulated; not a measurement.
{"formula": "BiFeSbO6", "space_group": "P312", "property": "lattice thermal conductivity", "of": {"temperature_K": 600}, "method": {"name": "the phonons' Boltzmann equation with three-phonon, four-phonon and isotope scattering but none by electrons or spins, and wave-like tunnelling between branches, on forces from r²SCAN+U", "program": "The DFT code, phono3py 4.13 and FourPhonon 1.3, with our own scripts for the force constants", "known_error": "In our test on six metals, against the lattice's part in published calculations that have the electrons' scattering, three came within 15% and three were about 2 to 4 times too high, and four carbides and nitrides that we checked for their high values were 4 to 9 times too high."}, "notes": ["The crystal is taken as perfectly ordered, and any mixing of its elements on one kind of site, as in a solid solution, would usually lower the conductivity, and greatly if their masses differ widely.", "The conductivity is a mean over directions, for the perfect lattice as it is at 0 K, whether or not that survives to this temperature.", "The force constants were fitted to the forces in 158 randomly displaced supercells, without the long-range forces of Born charges, which need a gap.", "The forces are those of the ferromagnetic state that was calculated, at 0 K. Heat that the spins carry is left out, and so is their scattering of phonons. That scattering would lower the lattice's part, above all where the spins are disordered.", "The strongest bonds set the cubic forces' share, which says little of a loosely held atom.", "The carriers' medians are weighted by the heat that each mode carries, and that of the free path needn't be the product of the other two. These medians follow whichever modes still carry the heat, so more scattering can raise them.", "Branches are counted from the lowest at each wavevector.", "The phonons' mesh has 1,331 wavevectors, and a listed mode's share of the heat is that of all its equivalent wavevectors together. The modes nearest Γ also stand for the longer waves that the mesh misses, so their shares, and those of the lowest frequencies, depend on the mesh.", "Tunnelling between branches is in the conductivity, and is left out of the shares of the heat and of the medians.", "The heat capacity and the diffusivity too are the vibrations' alone.", "The supercells' electrons are smeared by 0.2 eV, which weakens any anomaly that comes from the Fermi surface.", "Wavevectors q are in the reciprocal axes of the conventional cell.", "The vibrations are calculated without spin–orbit coupling, which can shift them with such heavy atoms.", "The remaining notes are on the crystal's structure and ground state.", "r²SCAN+U can choose the wrong magnetic order, or give one to a crystal that really has none."], "caution": "Some of these results are doubtful; see the notes after them.", "values": {"conductivity_W_per_m_K": 2.6, "conductivity_by_axis_W_per_m_K": {"a": 2.9, "b": 2.9, "c": 2.2}, "isotopically_pure_conductivity_W_per_m_K": 2.6, "conductivity_in_100_nm_grains_W_per_m_K": 2.2, "conductivity_by_axis_within_one_100_nm_grain_W_per_m_K": {"a": 2.3, "b": 2.3, "c": 1.9}, "frequency_below_which_heat_is_carried_in_100_nm_grains_cm-1": {"50%": 68, "90%": 276}, "percent_of_heat_by_the_lowest_three_branches_in_100_nm_grains": 74, "lattice_thermal_diffusivity_mm2_per_s": 0.85, "isochoric_heat_capacity_MJ_per_m3_K": 3.1, "heat_carriers": {"median_free_path_nm": 14, "median_speed_km_per_s": 2.7, "median_lifetime_ps": 4.8, "percent_of_heat_capacity_that_carries_half_the_heat": 0.82}, "frequency_below_which_heat_is_carried_cm-1": {"50%": 59, "90%": 224}, "percent_of_heat_by_frequency_cm-1": {"0 to 50": 38, "50 to 100": 40, "100 to 150": 6, "150 to 200": 4, "200 to 250": 3, "250 to 300": 3, "300 to 350": 2, "over 350": 4}, "percent_of_heat_by_branch": {"1": 32, "2": 26, "3": 22, "4": 2, "5": 1, "6": 1, "7 to 27": 15}, "modes_that_carry_the_most_heat": [{"branch": 3, "at": "q = (1/11, 0, 0)", "equivalent_wavevectors": 6, "frequency_cm-1": 41, "speed_km_per_s": 5.9, "lifetime_ps": 14, "percent_of_heat": 6.3}, {"branch": 1, "at": "q = (1/11, 0, 1/11)", "equivalent_wavevectors": 12, "frequency_cm-1": 24, "speed_km_per_s": 2.7, "lifetime_ps": 29, "percent_of_heat": 5.0}, {"branch": 3, "at": "q = (1/11, 0, 1/11)", "equivalent_wavevectors": 12, "frequency_cm-1": 53, "speed_km_per_s": 5.5, "lifetime_ps": 6.4, "percent_of_heat": 4.5}, {"branch": 1, "at": "q = (1/11, 0, 0)", "equivalent_wavevectors": 6, "frequency_cm-1": 19, "speed_km_per_s": 2.8, "lifetime_ps": 39, "percent_of_heat": 4.2}, {"branch": 2, "at": "q = (1/11, 0, 1/11)", "equivalent_wavevectors": 12, "frequency_cm-1": 30, "speed_km_per_s": 3.6, "lifetime_ps": 14, "percent_of_heat": 4.1}, {"branch": 2, "at": "q = (1/11, 0, 0)", "equivalent_wavevectors": 6, "frequency_cm-1": 25, "speed_km_per_s": 3.6, "lifetime_ps": 16, "percent_of_heat": 2.8}, {"branch": 3, "at": "q = (1/11, 1/11, 0)", "equivalent_wavevectors": 6, "frequency_cm-1": 68, "speed_km_per_s": 5.2, "lifetime_ps": 5.6, "percent_of_heat": 1.5}, {"branch": 3, "at": "q = (0, 0, 1/11)", "equivalent_wavevectors": 2, "frequency_cm-1": 28, "speed_km_per_s": 4.4, "lifetime_ps": 16, "percent_of_heat": 1.4}], "heat_capacity_weighted_anharmonic_linewidth_percent_of_frequency": 4.3, "cubic_forces_at_classical_thermal_displacements_percent_of_harmonic": 23, "four_phonon_percent_of_heat_carrying_phonons_scattering": 8, "tunnelling_percent_of_conductivity": 14}, "structure": {"cell": {"a": 5.22, "c": 4.781}, "sites": [["Bi", "1a", 0, 0, 0], ["Fe", "1d", "1/3", "2/3", 0.5], ["Sb", "1f", "2/3", "1/3", 0.5], ["O", "6l", 0.3602, 0.0009, 0.2751]], "relaxed_in": "r²SCAN+U (U = 2.5 eV on Fe)", "starting_structure": "a calculated one, made by putting other elements into a structure from the Materials Project or the Crystallography Open Database and relaxing it with the learned potential PET-OMat"}, "ground_state": {"method": "r²SCAN+U", "program": "dft", "energy_above_hull_meV_per_atom": 62, "magnetic_order": "ferromagnetic"}, "notes_on_the_results": {"notes": ["In r²SCAN+U the crystal has no gap, or one of under 0.1 eV. Heat that electrons carry, which is most of a good metal's, is left out, and so is their scattering of phonons. In our test, InAs, InSb and black phosphorus, whose calculated gaps are under 0.1 eV, came within 13% of their measured conductivities. Cu, TiC and θ-TaN came within 15% of the lattice's part in published calculations that have that scattering, but W was 4 times as high. Al was about 2 to 3.5 times as high as published even without it. TiN, HfN, TaC and NbC, which were checked for their high values, were 4 to 9 times as high as published lattice parts.", "The conductivity would be 8% higher without four-phonon scattering, and unchanged in the relaxation-time approximation.", "Our own correction for the longest sound waves, which phono3py's mesh samples poorly, gives 11% of the conductivity.", "The grains' walls are taken to scatter every phonon. The conductivity in grains includes 0.38 W/(m K) of tunnelling, which was calculated again with the walls' scattering added to the modes' widths. The values by axis within one grain include tunnelling.", "Tunnelling isn't calculated again for the mean values without four-phonon scattering and with one isotope of each element, but is held at 0.38 W/(m K).", "By the fitted force constants, the lowest optical mode at Γ is 126 cm⁻¹, moving the atoms mostly along c, with 47% of its kinetic energy on Bi, 36% on O and 17% on Sb; and the lowest mode of the waves that double the cell, at L, is 55 cm⁻¹, with 66% of its kinetic energy on Bi and 17% on Sb. A mode can be low because its atoms are heavy, so these shares needn't show which atom is held most loosely.", "At 600 K its phonons are strongly damped. Heat then also shifts their frequencies, which is left out, and can change the value by a third or more.", "A separate calculation of its harmonic spectrum, by frozen waves, found no imaginary mode at its own wavevectors.", "The remaining notes are on the crystal's structure and ground state.", "The crystal comes out as a metal with its U, which suits insulators: a U favours moments, and an order of charges or orbitals that would open a gap can be missed."]}, "run_times": {"this_property": ["Drawing of randomly displaced supercells: 2 s on 4 vCPUs (AMD EPYC).", "r²SCAN+U single point, 162 runs (spin-polarised): from 17 s (27 atoms, 45 k-points) to 2.2 min (45 atoms, 112 k-points) on 16 vCPUs, summing to 1.8 h.", "phono3py and FourPhonon, phonon Boltzmann transport with three-phonon scattering and randomly sampled four-phonon processes, after a fit of force constants to given forces (9 atoms, 1,331 three-phonon q-points): 4.7 min on 16 vCPUs (AMD EPYC).", "Together these used 31 vCPU-hours."]}}